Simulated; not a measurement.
{"formula": "SrLaMnWO6", "space_group": "I-4", "property": "magnetic ground state among collinear orders", "method": {"name": "r²SCAN+U (U = 1.7 eV on Mn and 3 eV on W)", "program": "dft", "known_error": "On oxides and halides with a U in our tests, it told rightly whether a magnet has a net moment or is an antiferromagnet in 158 of 184, missed measured ordered moments by 0.3 μB on average, and gave an order to 10 of 11 that really have none. Its competing phases and elements may have used one too. Put on one zero, their energies agreed within 0.13 meV per atom in nine of ten, but about one magnetic run in fifty ended in another state."}, "notes": ["The moments are spins alone, and a site's is that within a sphere whose radius is about 0.4 of its atom's shortest bond. That holds only a third to three quarters of a 4d or 5d ion's spin.", "The values with spin–orbit coupling rest on a further run, with no atom moved and the spins started along c. All the others leave it out.", "The gap in r²SCAN+U may be too narrow, but a U on Mo or W can also open a gap in a crystal that is really a metal.", "The magnetic orders were compared without spin–orbit coupling, which is strong on W, and can change which is lowest."], "caution": "Some of these results are doubtful; see the notes after them.", "structure": {"cell": {"a": 5.733, "c": 8.002}, "sites": [["Sr", "2a", 0, 0, 0], ["La", "2b", 0, 0, 0.5], ["Mn", "2c", 0, 0.5, 0.25], ["W", "2d", 0, 0.5, 0.75], ["O", "4f", 0, 0.5, 0.5123], ["O", "8g", 0.1792, 0.1978, 0.7379]], "relaxed_in": "r²SCAN+U (U = 1.7 eV on Mn and 3 eV on W)", "starting_structure": "a calculated one from the Materials Project"}, "values": {"magnetic_order": "antiferromagnetic", "kind_of_order_is_decided_in_this_method": true, "net_moment_μB_per_formula_unit": 0.0, "site_moments_μB": {"Mn": [4.14, -4.14], "W": [0.4, -0.4]}, "with_spin_orbit": {"sizes_of_spin_moments_μB": {"Mn": 4.13, "W": 0.38}}, "without_it_on_the_same_k_points": {"sizes_of_spin_moments_μB": {"Mn": 4.14, "W": 0.4}}, "list_of_orders": [{"order": "the ground state's order (spins opposed in none of the Mn–W pairs at 4.00 Å and all at 4.05 Å)", "energy_meV_per_magnetic_atom": -34}, {"order": "Mn opposed to W (spins opposed in all of the Mn–W pairs at 4.00 Å and all at 4.05 Å)", "energy_meV_per_magnetic_atom": -26}, {"order": "spins opposed in none of the Mn–W pairs at 4.00 Å and half at 4.05 Å", "energy_meV_per_magnetic_atom": -18.2}, {"order": "spins opposed in half of the Mn–W pairs at 4.00 Å and half at 4.05 Å", "energy_meV_per_magnetic_atom": -17.0}, {"order": "parallel spins", "energy_meV_per_magnetic_atom": 0}]}, "ground_state": {"method": "r²SCAN+U", "program": "dft", "energy_above_hull_meV_per_atom": 47}, "notes_on_the_results": {"notes": ["By their coarse meshes of k-points, the list's energies can be several meV off.", "The lowest calculated mixture of competing phases rests on the fitted energy of W, with which that metal's compounds are usually off by 0.1 eV for each of its atoms, and seldom by over 0.3. Alloys and other metal-rich compounds of W are left out in r²SCAN+U, and one of them might lower the mixture.", "Spins are parallel out to 4.00 Å, and opposed in all of the Mn–W pairs at 4.05 Å and in all of the Mn–Mn pairs at 5.70 Å. The spins form alternating (100) layers, 2.9 Å apart. The pairs that O bridges at over 140° are Mn–O–W at 4.00 Å (180°), all parallel; and Mn–O–W at 4.05 Å (152°), all opposed.", "This is the lowest state found from eight collinear starts. The list's distances and energies, per Mn or W atom, are from rougher runs with fewer k-points, on the structure relaxed from parallel spins. With the full k-points, and relaxed only where that promised a gain, this state lies 34 meV per Mn or W atom below parallel spins. Relaxing this order promised next to no gain, so its structure is the one to which the parallel start relaxed. The list leaves out further states, from −12.3 up.", "The electrons with a U may settle in several states, and this is the lowest that a search found in this cell."]}}